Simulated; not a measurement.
{"formula": "Pu3IBr7", "space_group": "Cm", "property": "magnetic ground state among collinear orders", "method": {"name": "r²SCAN+rVV10", "program": "dft", "known_error": "On compounds of Ce, Yb and the actinides in our tests, it told rightly whether a magnet has a net moment or is an antiferromagnet in 29 of 41, and gave moments to 30 of 43 that have no magnetic order."}, "notes": ["The moments are spins alone, and a site's is that within a sphere whose radius is about 0.4 of its atom's shortest bond.", "A label such as Pu1 counts that element's sites, in the structure's order.", "The values with spin–orbit coupling rest on a further run, with no atom moved and the spins started along c. All the others leave it out. A small change in an actinide's spin doesn't show that the coupling matters little.", "The polarisation is averaged over about 0.1 eV.", "A partly filled 5f shell has several states in r²SCAN, and a calculation can end in one that is up to 0.1 eV per atom above the lowest, with another gap and another ranking of the magnetic orders. In our tests, r²SCAN's volumes for metals with moments on plutonium ran from 6% too small to 10% too large. In our tests, r²SCAN put plutonium's dihalides, Pu₂Cl₅ and Pu₂Br₅ 50 to 150 meV per atom below mixtures of the metal and the trihalide. That is doubtful, since a study of the phase diagram of Pu and PuCl₃ found no lower chloride (Los Alamos report LADC-5728).", "The moments on plutonium are the spins alone, without the orbital moment, which opposes the spin and is usually as large or larger. The real moments on plutonium, and their order, may be quite different, and in many such metals they vanish. With five 5f electrons plutonium's real moment is about 1 μB at most, and with six it is zero, so a larger spin here doesn't mean a larger real moment.", "Without a U, r²SCAN+rVV10 can turn an insulating oxide or halide with moments into a metal.", "r²SCAN+rVV10 can give a metal moments that are too large, or that the real one lacks, and can choose the wrong order."], "caution": "Some of these results are doubtful; see the notes after them.", "values": {"magnetic_order": "ferromagnetic", "kind_of_order_is_decided_in_this_method": true, "net_moment_μB_per_formula_unit": 16.0, "magnetisation_T": 0.45, "site_moments_μB": {"Pu1": 5.05, "Pu2": 5.05, "I": -0.05, "Br1": -0.04, "Br2": -0.03, "Br3": -0.04, "Br4": -0.04, "Br5": -0.04}, "spin_polarisation_at_fermi_level_percent": 100, "whole_band_gap_of_the_insulating_spin_eV": 4.77, "with_spin_orbit": {"sizes_of_spin_moments_μB": {"Pu": 4.88}, "net_spin_moment_μB_per_formula_unit": 15.57}, "without_it_on_the_same_k_points": {"sizes_of_spin_moments_μB": {"Pu": 5.05}, "net_spin_moment_μB_per_formula_unit": 16.0}, "list_of_orders": [{"order": "spins opposed in half of the Pu1–Pu2 pairs at 4.31 Å, none of the Pu2–Pu2 pairs at 4.38 Å, none of the Pu1–Pu2 pairs at 4.41 Å and half of the Pu2–Pu2 pairs at 6.36 Å", "energy_meV_per_magnetic_atom": -6.4}, {"order": "spins opposed in none of the Pu1–Pu2 pairs at 4.31 Å, all of the Pu2–Pu2 pairs at 4.38 Å, half of the Pu1–Pu2 pairs at 4.41 Å and half of the Pu2–Pu2 pairs at 6.36 Å", "energy_meV_per_magnetic_atom": -3.4}, {"order": "parallel spins", "energy_meV_per_magnetic_atom": 0}, {"order": "spins opposed in all of the Pu1–Pu2 pairs at 4.31 Å, all of the Pu2–Pu2 pairs at 4.38 Å, half of the Pu1–Pu2 pairs at 4.41 Å and half of the Pu2–Pu2 pairs at 6.36 Å", "energy_meV_per_magnetic_atom": 7.6}]}, "structure": {"cell": {"a": 12.716, "b": 8.671, "c": 9.736, "beta": 128.8}, "sites": [["Pu", "2a", 0, 0, 0], ["Pu", "4b", 0.2565, 0.248, 0.4934], ["I", "2a", 0.6891, 0, 0.6668], ["Br", "2a", 0.2148, 0, 0.6526], ["Br", "2a", 0.2924, 0, 0.3139], ["Br", "2a", 0.7973, 0, 0.3374], ["Br", "4b", 0.0332, 0.2315, 0.8168], ["Br", "4b", 0.4738, 0.2612, 0.1838]], "relaxed_in": "r²SCAN+rVV10", "starting_structure": "a calculated one from the Alexandria database"}, "ground_state": {"method": "r²SCAN+rVV10", "program": "dft", "energy_above_hull_meV_per_atom": 60}, "notes_on_the_results": {"notes": ["By their coarse meshes of k-points, the list's energies can be several meV off.", "This is the lowest state found from 17 collinear starts. The list's distances and energies, per Pu, are from rougher runs with fewer k-points, on the structure relaxed from parallel spins. With the two compared states relaxed and with the full k-points, the best other state lies 8.0 meV per Pu higher. The list leaves out further states, from +5.0 up.", "The ground state's Fermi level lies less than 0.1 eV above a gap of about 0.4 eV, with 1 electron between them for every 11 atoms. It is a half-metal, with its gap in the minority spin. DFT can miss strong correlation in the 5f bands of plutonium, so the real states at the Fermi level may be quite different."]}}